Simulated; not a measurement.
{"formula": "MgB2C2", "space_group": "Pnnm", "property": "lattice thermal conductivity", "of": {"temperature_K": 600}, "method": {"name": "the phonons' Boltzmann equation with three-phonon, four-phonon and isotope scattering, and wave-like tunnelling between branches, on forces from r²SCAN", "program": "The DFT code, phono3py 4.13 and FourPhonon 1.3, with our own scripts for the force constants", "known_error": "In our test of r²SCAN near 300 K on 44 crystals that are bonded in three dimensions, it lay typically 13% above single crystals' measured values and 50% above polycrystals', and one in ten was off by a factor of 2."}, "notes": ["The crystal is taken as perfectly ordered, and any mixing of its elements on one kind of site, as in a solid solution, would usually lower the conductivity, and greatly if their masses differ widely.", "The conductivity is a mean over directions, for the perfect lattice as it is at 0 K, whether or not that survives to this temperature.", "The force constants were fitted to the forces in 128 randomly displaced supercells, with Born charges found by perturbation theory with r²SCAN.", "The strongest bonds set the cubic forces' share, which says little of a loosely held atom.", "The carriers' medians are weighted by the heat that each mode carries, and that of the free path needn't be the product of the other two. These medians follow whichever modes still carry the heat, so more scattering can raise them.", "The carriers' speed along a direction is only its part that way, and the figures that name no direction are of the mean.", "Branches are counted from the lowest at each wavevector.", "The phonons' mesh has 945 wavevectors, and a listed mode's share of the heat is that of all its equivalent wavevectors together. The modes nearest Γ also stand for the longer waves that the mesh misses, so their shares, and those of the lowest frequencies, depend on the mesh.", "Tunnelling between branches is in the conductivity, and is left out of the shares of the heat and of the medians.", "The grains' walls are taken to scatter every phonon. The values by axis within one grain have the bulk crystal's tunnelling.", "Wavevectors q are in the reciprocal axes of the conventional cell.", "The remaining notes are on the crystal's structure and ground state.", "The gap in r²SCAN is typically 20 to 30% too narrow, by our tests."], "values": {"conductivity_W_per_m_K": 30, "conductivity_by_axis_W_per_m_K": {"a": 34, "b": 5.6, "c": 50}, "isotopically_pure_conductivity_W_per_m_K": 33, "conductivity_in_100_nm_grains_W_per_m_K": 25, "conductivity_by_axis_within_one_100_nm_grain_W_per_m_K": {"a": 29, "b": 4.2, "c": 42}, "frequency_below_which_heat_is_carried_in_100_nm_grains_cm-1": {"50%": 522, "90%": 897}, "percent_of_heat_by_the_lowest_three_branches_in_100_nm_grains": 17, "lattice_thermal_diffusivity_mm2_per_s": 8.4, "isochoric_heat_capacity_MJ_per_m3_K": 3.57, "heat_carriers": {"median_free_path_nm": 8.1, "median_speed_km_per_s": 7.8, "median_lifetime_ps": 1.0, "percent_of_heat_capacity_that_carries_half_the_heat": 9.7}, "heat_carriers_along_the_best_direction": {"median_speed_km_per_s": 7.1, "median_lifetime_ps": 1.0, "percent_of_heat_capacity_that_carries_half_the_heat": 5.8}, "heat_carriers_along_the_worst_direction": {"median_speed_km_per_s": 4.0, "median_lifetime_ps": 2.8, "percent_of_heat_capacity_that_carries_half_the_heat": 0.47}, "frequency_below_which_heat_is_carried_cm-1": {"50%": 486, "90%": 883}, "percent_of_heat_by_frequency_cm-1": {"0 to 100": 8, "100 to 200": 16, "200 to 300": 9, "300 to 400": 10, "400 to 500": 9, "500 to 600": 16, "600 to 700": 12, "700 to 800": 6, "800 to 900": 6, "900 to 1000": 5, "over 1000": 3}, "percent_of_heat_by_branch": {"1": 5, "2": 8, "3": 12, "4": 3, "5": 4, "6": 3, "7 to 30": 65}, "modes_that_carry_the_most_heat": [{"branch": 3, "at": "q = (0, 0, 1/15)", "equivalent_wavevectors": 2, "frequency_cm-1": 130, "speed_km_per_s": 15, "lifetime_ps": 12, "percent_of_heat": 1.9}, {"branch": 3, "at": "q = (0, 1/7, 1/15)", "equivalent_wavevectors": 4, "frequency_cm-1": 135, "speed_km_per_s": 15, "lifetime_ps": 6.7, "percent_of_heat": 1.5}, {"branch": 2, "at": "q = (1/9, 0, 0)", "equivalent_wavevectors": 2, "frequency_cm-1": 79, "speed_km_per_s": 9.4, "lifetime_ps": 23, "percent_of_heat": 1.3}, {"branch": 3, "at": "q = (1/9, 0, 0)", "equivalent_wavevectors": 2, "frequency_cm-1": 101, "speed_km_per_s": 11, "lifetime_ps": 17, "percent_of_heat": 1.3}, {"branch": 3, "at": "q = (1/9, 1/7, 1/15)", "equivalent_wavevectors": 8, "frequency_cm-1": 162, "speed_km_per_s": 11, "lifetime_ps": 4.8, "percent_of_heat": 1.1}, {"branch": 2, "at": "q = (0, 0, 1/15)", "equivalent_wavevectors": 2, "frequency_cm-1": 78, "speed_km_per_s": 8.9, "lifetime_ps": 19, "percent_of_heat": 1.0}, {"branch": 2, "at": "q = (1/9, 1/7, 0)", "equivalent_wavevectors": 4, "frequency_cm-1": 86, "speed_km_per_s": 8.8, "lifetime_ps": 12, "percent_of_heat": 0.9}, {"branch": 2, "at": "q = (0, 1/7, 1/15)", "equivalent_wavevectors": 4, "frequency_cm-1": 84, "speed_km_per_s": 8.5, "lifetime_ps": 12, "percent_of_heat": 0.9}], "heat_capacity_weighted_anharmonic_linewidth_percent_of_frequency": 1.7, "cubic_forces_at_classical_thermal_displacements_percent_of_harmonic": 14, "four_phonon_percent_of_heat_carrying_phonons_scattering": 8, "tunnelling_percent_of_conductivity": 2}, "structure": {"cell": {"a": 4.616, "b": 7.204, "c": 2.766}, "sites": [["Mg", "2a", 0, 0, 0], ["B", "4g", 0.3819, 0.23, 0], ["C", "4g", 0.2869, 0.7205, 0]], "relaxed_in": "r²SCAN", "starting_structure": "a calculated one from the Materials Project"}, "ground_state": {"method": "r²SCAN", "program": "dft", "energy_above_hull_meV_per_atom": 0, "magnetic_order": "none"}, "notes_on_the_results": {"notes": ["The conductivity would be 10% higher without four-phonon scattering, and 2% lower in the relaxation-time approximation.", "Our own correction for the longest sound waves, which phono3py's mesh samples poorly, gives 6% of the conductivity.", "By the fitted force constants, the lowest optical mode at Γ is 152 cm⁻¹, moving the atoms mostly along a, with 50% of its kinetic energy on C and 50% on B; and the lowest mode of the waves that double the cell, at q = (0, 1/2, 0), is 99 cm⁻¹, moving the atoms mostly along a, with 39% of its kinetic energy on C, 37% on B and 24% on Mg.", "A separate calculation of its harmonic spectrum, by frozen waves, found no imaginary mode at its own wavevectors."]}, "run_times": {"this_property": ["Drawing of randomly displaced supercells: 2 s on 4 vCPUs (AMD EPYC).", "r²SCAN single point, 102 runs: from 6 s to 26 s (both of those: 30 atoms, 24 k-points) on 4 vCPUs, summing to 20 min.", "r²SCAN single point, 30 runs: from 6 s (50 atoms, 16 k-points) to 20 s (50 atoms, 36 k-points) on 16 vCPUs, summing to 4.8 min.", "r²SCAN DFPT permittivity and Born charges with their ground state (10 atoms, 168 k-points, further k-points of its own for the field's response): 15 s on 16 vCPUs (AMD EPYC).", "phono3py and FourPhonon, phonon Boltzmann transport with three-phonon scattering and randomly sampled four-phonon processes, after a fit of force constants to given forces (10 atoms, 945 three-phonon q-points): 3.2 min on 16 vCPUs (Intel Xeon).", "Together these used 3.5 vCPU-hours."]}}